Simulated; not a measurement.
{"formula": "Mn5AuS8", "space_group": "F-43m", "property": "Mössbauer parameters", "of": {"nucleus": "197Au"}, "method": {"name": "r²SCAN", "program": "dft", "known_error": "In our tests on ten salts, and no alloy, its splittings missed the measured ones by 0.4 mm/s on average, and by as much where they were small."}, "notes": ["The parameters are for atoms at rest. They are calculated with harder PAW data than usual. Velocities are for the γ ray of 77.3 keV.", "The hyperfine field rests on the calculated magnetic order, leaves out its orbital and dipolar parts, which can be as large, and isn't given as a value. It has hardly been tested at this nucleus, and may be several times off.", "The values leave out spin–orbit coupling.", "The remaining notes are on the crystal's structure and ground state.", "Without a U, r²SCAN can turn an insulating sulfide or selenide with moments into a metal, as r²SCAN did GaV₄S₈ in our tests, though most such metals had no gap in HSE06 either.", "r²SCAN can give a metal moments that are too large, or that the real one lacks, and can choose the wrong order.", "r²SCAN's large moments on Mn made several metals' volumes over 5% too large in our tests."], "caution": "The crystal's structure or ground state is in some doubt; see the notes after the results.", "values": {"sites": {"Au": {"isomer_shift_mm_per_s": null, "quadrupole_splitting_mm_per_s": 0, "contact_hyperfine_field_T": null}}}, "structure": {"cell": {"a": 10.16}, "sites": [["Mn", "4a", 0, 0, 0], ["Mn", "16e", 0.6257, 0.6257, 0.6257], ["Au", "4c", 0.25, 0.25, 0.25], ["S", "16e", 0.3875, 0.3875, 0.3875], ["S", "16e", 0.8656, 0.8656, 0.8656]], "relaxed_in": "r²SCAN", "starting_structure": "a calculated one from the Alexandria database"}, "ground_state": {"method": "r²SCAN", "program": "dft", "energy_above_hull_meV_per_atom": 34, "magnetic_order": "ferrimagnetic"}, "notes_on_the_results": {"notes": ["At Au the isomer shift comes out as −0.77 mm/s.", "At Au the calculation gives a contact hyperfine field of +156.9 T, counted as positive along the crystal's net spin moment.", "By Löwdin's projections, Au's d orbitals hold 9.60 electrons. These counts move charge from anions to cations, so they compare only between sites with like neighbours, and to about 0.03 electron.", "The isomer shift is against a source in Pt, from the density at the nucleus by a straight line that is fitted to the measured shifts of 12 sites. It misses those by nearly a fifth of their range, so the shift isn't given as a value.", "The remaining notes are on the crystal's structure and ground state.", "The Mn ions lie on a symmetry axis and, by a rough count from the net moment, may have their d level partly filled, and no run started from a Jahn–Teller distortion that alternates from ion to ion. So r²SCAN could have missed a gap that needs such a distortion, or an order of the orbitals or charges."]}, "run_times": {"this_property": ["r²SCAN single point with electric field gradients (14 atoms, 9×9×9 k-mesh, spin-polarised, 800 eV cutoff): 58 s on 16 vCPUs (AMD EPYC).", "r²SCAN single point with electric field gradients (14 atoms, 7×7×7 k-mesh, spin-polarised, 800 eV cutoff): 85 s on 4 vCPUs (AMD EPYC).", "r²SCAN single point (14 atoms, 7×7×7 k-mesh, spin-polarised): 50 s on 4 vCPUs (AMD EPYC).", "Together these used 24 vCPU-minutes."]}}